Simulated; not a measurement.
{"formula": "Pd2VSe3", "space_group": "P2_1/m", "property": "orbital make-up of the electronic states", "method": {"name": "r²SCAN+rVV10, with Löwdin's projections of the states", "program": "our DFT code", "known_error": "In our tests on 61 crystals, our DFT code and VASP agreed within 0.05 eV on a centre and 1 point on a share nine times in ten, but another choice of orbitals often changes a share by 10 to 60% of itself, and typically moves a centre by 0.1 eV, or by 0.3 for an early metal's d and 0.7 for a metal's p."}, "notes": ["Our DFT code projects the states on free atoms' orbitals, made orthogonal by Löwdin's method, and our own script averages over energy, so counts and shares are approximate.", "A shell's centre is the mean energy of the middle 80% of its filled states, over all its element's atoms, and its marks are the means around their 10% and 90% points. Its count includes its share of the bonds, so a formally empty shell has one too.", "Energies are from the Fermi level, and states are counted down to −12 eV, or −17 for V 3d and Se 4p. A shell may have gaps between its marks, so its centre is a mean and needn't be a level. Weight in a distant band can pull a mark far out, and the centre too.", "Densities of states are of both spins, and are converged to about 5%, except beside narrow peaks and in dips. Those at the Fermi level are averaged over about 0.1 eV, so beside a steep edge they take in its tail.", "The rest of the states lies in shells that aren't named, such as most elements' outer s, or in no orbital, as between the atoms. Most metals' empty p shells aren't projected on, so their neighbours' counts and shares take in part of that weight.", "These states are calculated without spin–orbit coupling, which would split Se 4p.", "The remaining notes are on the crystal's structure and ground state.", "Without a U, r²SCAN+rVV10 can turn an insulating sulfide or selenide with moments into a metal, as r²SCAN did GaV₄S₈ in our tests, though most such metals had no gap in HSE06 either."], "caution": "The crystal's structure or ground state is in some doubt; see the notes after the results.", "structure": {"cell": {"a": 7.052, "b": 3.491, "c": 9.632, "beta": 97.1}, "sites": [["Pd", "2e", 0.0932, 0.25, 0.4233], ["Pd", "2e", 0.6273, 0.25, 0.0787], ["V", "2e", 0.2099, 0.25, 0.7094], ["Se", "2e", 0.5421, 0.25, 0.8047], ["Se", "2e", 0.6899, 0.25, 0.462], ["Se", "2e", 0.9736, 0.25, 0.1692]], "relaxed_in": "r²SCAN+rVV10", "starting_structure": "a calculated one from the Alexandria database"}, "values": {"filled_shells": {"Pd 4d": {"electrons_per_atom": 9.1, "centre_eV": -3.12, "lower_mark_eV": -5.2, "upper_mark_eV": -1.0}, "V 3d": {"electrons_per_atom": 3.8, "centre_eV": -2.25, "lower_mark_eV": -5.5, "upper_mark_eV": -0.5}, "Se 4p": {"electrons_per_atom": 4.3, "centre_eV": -3.73, "lower_mark_eV": -5.9, "upper_mark_eV": -0.8}}, "states_at_the_fermi_level_per_eV_per_atom": 0.6, "mean_states_per_eV_per_atom_in_ranges_from_the_fermi_level": {"−1.5 to 0 eV": 0.82, "−0.3 to 0 eV": 0.68, "0 to 0.3 eV": 0.45, "0 to 1.5 eV": 0.65}, "shares_at_the_fermi_level_percent": {"Se 4p": 44, "Pd 4d": 32, "V 3d": 19, "the rest": 5}, "states_at_the_fermi_level_per_eV_per_atom_of_its_element": {"Pd 4d": 0.58, "V 3d": 0.67, "Se 4p": 0.53}}, "ground_state": {"method": "r²SCAN+rVV10", "program": "our DFT code", "energy_above_hull_meV_per_atom": 180, "magnetic_order": "antiferromagnetic", "kind_of_order_is_decided_in_this_method": false}, "notes_on_the_results": {"notes": ["Within 1.5 eV of the Fermi level the density of states, per eV and atom and averaged over about 0.1 eV, is highest (1.13) at −1.15 eV. Within 1.5 eV of the Fermi level it is lowest (0.39) at +0.20 eV.", "The remaining notes are on the crystal's structure and ground state.", "The magnetic order is undecided, since the lowest states are too close to rank with confidence. DFT often gives a metal weak moments that the real one lacks, so this one's may not be real."]}, "run_times": {"this_property": ["Our DFT code, r²SCAN+rVV10 single point with density of states (24 atoms, 120 k-points, 684-point k-mesh for the density of states, spin-polarised): 6.0 min on 16 vCPUs (Intel Xeon)."]}}